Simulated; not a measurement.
{"material": "amorphous Lu₀.₉Si₀.₁O₁.₅₅ on GaN", "family": "amorphous insulators on GaN and silicon carbide", "design": {"channel": "GaN", "host": "Lu", "guest": "Si", "share": 0.1, "nitrogen": 0}, "what": "one cell of amorphous Lu₀.₉Si₀.₁O₁.₅₅", "formula": "Lu36O62Si4", "method": "Quenched from the melt with the learned potential PET-MAD, which also gave the vibrations, and relaxed with its cell in r²SCAN (our DFT code). The gap with vibrations is from one snapshot, so its difference from the gap at rest is noisy. A gap is at Γ. It passes over one filled level for every 20 anions, and up to as many empty ones that are spread over fewer than ten atoms. The optical permittivity is from r²SCAN in VASP.", "check_against_measurements": {"summary": "Barriers for holes were compared with 18 photoemission values from three groups, mostly of simple oxides on GaN. A change of insulator within one group's values was 0.63 eV off, against 1.03 eV for predicting no change, but among the metal oxides alone it was hardly better than predicting no change. Barriers for electrons failed the same check (1.6 eV off, no better than no change), and oxynitrides, the interface's own dipole and the other properties are unchecked.", "properties": {"barrier for holes": {"bar": "missed, with an error in a change of 0.63 eV, where 0.5 was allowed and predicting no change gives 1.03", "least_change_taken_as_resolved": "0.65 eV"}}, "failed": {"barrier for electrons": "an error in a change of 1.63 eV, against a bar of 0.50 and 1.60 for predicting no change"}}, "known_limit": "Against 12 measured cases on GaN and SiC, ten of this method's conduction edges were within about 0.8 eV, as often high as low. MgO's was about 3 eV too low, and that of an oxide of Al and Ti 1.5 eV too high. So a change in the barrier for electrons between insulators was no better than predicting none.", "caveats": ["By our own rule, a cell is partly crystallised if its cations' strongest Bragg peak is over half a perfect crystal's. Glassy ones have 0.15 to 0.4 of it, and some lie between.", "The hybrid's gaps of these glasses can miss those of real films by about 2 eV either way. Silica's is 9.9 eV against a measured 8.9 (Afanas'ev and Stesmans, 2000), and MgO's barriers on GaN are 2.3 eV for holes and 0.1 for electrons, against a measured 1.2 and 2.8 (Supardan and colleagues, 2019)."], "quench_ps": 14.4, "partly_crystallised": false, "density_g_cm3": 8.754, "optical_permittivity_zz": 3.574, "gap_ev": {"r2scan": 3.899, "hse06": 5.032, "dielectric_dependent_pbe0": 6.046, "dielectric_dependent_pbe0_with_vibrations": 5.857}, "cations": {"Lu": {"anions_around": 6.444, "median_bond_angstrom": 2.253}, "Si": {"anions_around": 4.0, "median_bond_angstrom": 1.632}}, "largest_force_left_ev_angstrom": 0.038, "structure_from_learned_potential": {"lattice_angstrom": [[11.193, 0.0, 0.0], [0.0, 11.193, 0.0], [0.0, 0.0, 11.193]], "sites_fractional": [["Si", 0.1362, 0.9767, 0.8719], ["O", 0.7034, 0.6397, 0.1046], ["Lu", 0.4301, 0.3945, 0.6428], ["O", 0.778, 0.5101, 0.4537], ["Lu", 0.5958, 0.8965, 0.6949], ["O", 0.0522, 0.874, 0.8113], ["O", 0.1172, 0.4639, 0.9619], ["O", 0.2591, 0.4239, 0.2761], ["O", 0.0231, 0.8264, 0.1129], ["Lu", 0.3799, 0.7345, 0.4832], ["Lu", 0.0991, 0.5046, 0.7679], ["Lu", 0.5654, 0.2761, 0.0924], ["O", 0.301, 0.2715, 0.5111], ["O", 0.9174, 0.9013, 0.6144], ["Lu", 0.6073, 0.6124, 0.7076], ["O", 0.3948, 0.5102, 0.5029], ["O", 0.0899, 0.1094, 0.5172], ["Lu", 0.5882, 0.9088, 0.9783], ["Lu", 0.8671, 0.7959, 0.7764], ["O", 0.4766, 0.0926, 0.0669], ["O", 0.9072, 0.2822, 0.9927], ["O", 0.8546, 0.7191, 0.2857], ["Lu", 0.5691, 0.5816, 0.9887], ["Si", 0.5549, 0.9995, 0.4645], ["Lu", 0.0561, 0.7263, 0.3173], ["O", 0.0525, 0.0557, 0.9655], ["Lu", 0.2156, 0.9861, 0.4315], ["Lu", 0.1128, 0.7211, 0.9765], ["O", 0.415, 0.0669, 0.4659], ["O", 0.8982, 0.4168, 0.7783], ["O", 0.7114, 0.5559, 0.8505], ["O", 0.0391, 0.5136, 0.3587], ["O", 0.5417, 0.8593, 0.4898], ["O", 0.972, 0.7105, 0.4872], ["Lu", 0.8405, 0.7726, 0.1034], ["Lu", 0.8849, 0.2737, 0.1859], ["O", 0.6363, 0.0471, 0.5726], ["Lu", 0.7595, 0.5478, 0.2632], ["Lu", 0.7559, 0.0456, 0.2494], ["Lu", 0.0989, 0.7764, 0.6233], ["Lu", 0.353, 0.7128, 0.1757], ["O", 0.9773, 0.6355, 0.6988], ["Lu", 0.8107, 0.7976, 0.4787], ["O", 0.897, 0.4702, 0.1569], ["O", 0.5653, 0.7443, 0.8794], ["Lu", 0.9445, 0.5297, 0.533], ["Lu", 0.2695, 0.2529, 0.1875], ["Lu", 0.087, 0.2573, 0.9538], ["Lu", 0.3701, 0.7645, 0.8369], ["O", 0.6749, 0.4048, 0.0068], ["O", 0.4588, 0.732, 0.6686], ["O", 0.9245, 0.6782, 0.949], ["O", 0.4777, 0.495, 0.8155], ["O", 0.6389, 0.3935, 0.2836], ["O", 0.246, 0.0723, 0.2391], ["O", 0.7451, 0.9335, 0.0884], ["O", 0.3627, 0.6355, 0.9894], ["O", 0.6241, 0.4269, 0.6436], ["O", 0.427, 0.2394, 0.3009], ["O", 0.8167, 0.2063, 0.3615], ["O", 0.2631, 0.367, 0.7602], ["O", 0.7244, 0.1794, 0.1076], ["Lu", 0.3842, 0.1167, 0.9018], ["Lu", 0.161, 0.2256, 0.6468], ["O", 0.7233, 0.753, 0.6496], ["Lu", 0.9019, 0.0774, 0.5169], ["O", 0.8561, 0.2615, 0.5965], ["O", 0.7419, 0.9335, 0.8436], ["Si", 0.8852, 0.2769, 0.7386], ["Si", 0.4159, 0.2126, 0.4427], ["O", 0.276, 0.2527, 0.9999], ["O", 0.1655, 0.6523, 0.159], ["O", 0.9239, 0.0857, 0.1607], ["O", 0.462, 0.6375, 0.3038], ["O", 0.4416, 0.4278, 0.1048], ["O", 0.2559, 0.871, 0.5725], ["O", 0.4686, 0.9582, 0.8286], ["O", 0.0841, 0.2821, 0.1583], ["O", 0.3253, 0.8488, 0.3192], ["O", 0.5257, 0.2747, 0.5086], ["Lu", 0.8518, 0.489, 0.9628], ["Lu", 0.2078, 0.4756, 0.4526], ["O", 0.201, 0.6669, 0.7928], ["O", 0.0147, 0.2185, 0.7697], ["O", 0.2317, 0.8921, 0.9479], ["O", 0.8173, 0.9594, 0.3988], ["Lu", 0.4224, 0.989, 0.2211], ["O", 0.7764, 0.2099, 0.8097], ["Lu", 0.0805, 0.9938, 0.167], ["Lu", 0.8345, 0.0942, 0.971], ["Lu", 0.4576, 0.4549, 0.3049], ["Lu", 0.649, 0.3591, 0.8224], ["O", 0.5003, 0.2612, 0.884], ["O", 0.0923, 0.4129, 0.5942], ["O", 0.2122, 0.0787, 0.797], ["O", 0.0718, 0.9127, 0.3413], ["Lu", 0.0929, 0.4771, 0.1791], ["O", 0.5806, 0.0279, 0.3248], ["O", 0.1967, 0.662, 0.4745], ["Lu", 0.3351, 0.4375, 0.935], ["Lu", 0.709, 0.3309, 0.4717], ["O", 0.4634, 0.8473, 0.1061]]}, "structure_after_r2scan": {"lattice_angstrom": [[11.495, -0.026, 0.123], [-0.026, 10.987, -0.051], [0.123, -0.051, 11.121]], "sites_fractional": [["Si", 0.1352, 0.975, 0.8693], ["O", 0.7146, 0.618, 0.0964], ["Lu", 0.4218, 0.3844, 0.6533], ["O", 0.7783, 0.5131, 0.4587], ["Lu", 0.5968, 0.8969, 0.6956], ["O", 0.0574, 0.8717, 0.802], ["O", 0.113, 0.4679, 0.9706], ["O", 0.2589, 0.4262, 0.2801], ["O", 0.0117, 0.8212, 0.1191], ["Lu", 0.3756, 0.7411, 0.4916], ["Lu", 0.1004, 0.5069, 0.7694], ["Lu", 0.5784, 0.2766, 0.1338], ["O", 0.2995, 0.2556, 0.5088], ["O", 0.9122, 0.9051, 0.6154], ["Lu", 0.604, 0.6095, 0.7139], ["O", 0.3826, 0.5145, 0.5085], ["O", 0.0839, 0.1066, 0.5161], ["Lu", 0.5888, 0.9151, 0.9788], ["Lu", 0.8679, 0.7983, 0.7761], ["O", 0.4898, 0.1098, 0.052], ["O", 0.9133, 0.2812, 0.9975], ["O", 0.8393, 0.7229, 0.2839], ["Lu", 0.5672, 0.5684, 0.9949], ["Si", 0.5598, 0.9963, 0.462], ["Lu", 0.0427, 0.7277, 0.3077], ["O", 0.0495, 0.0543, 0.9623], ["Lu", 0.2233, 0.9965, 0.4259], ["Lu", 0.1048, 0.7154, 0.9784], ["O", 0.426, 0.0629, 0.4698], ["O", 0.9161, 0.4239, 0.7861], ["O", 0.7062, 0.5378, 0.848], ["O", 0.0362, 0.5122, 0.3609], ["O", 0.551, 0.8537, 0.4924], ["O", 0.9598, 0.7117, 0.4795], ["Lu", 0.8339, 0.7693, 0.0982], ["Lu", 0.9022, 0.268, 0.1946], ["O", 0.6413, 0.0492, 0.5668], ["Lu", 0.7624, 0.5437, 0.2668], ["Lu", 0.7631, 0.0417, 0.2539], ["Lu", 0.0842, 0.7989, 0.5995], ["Lu", 0.3504, 0.7212, 0.1847], ["O", 0.9989, 0.6474, 0.6923], ["Lu", 0.8009, 0.7963, 0.478], ["O", 0.9004, 0.4668, 0.1627], ["O", 0.5701, 0.7398, 0.8877], ["Lu", 0.9431, 0.5273, 0.536], ["Lu", 0.2833, 0.2619, 0.1729], ["Lu", 0.091, 0.2591, 0.949], ["Lu", 0.3773, 0.7639, 0.8551], ["O", 0.656, 0.3845, 0.0017], ["O", 0.4589, 0.7362, 0.6774], ["O", 0.9203, 0.6752, 0.9428], ["O", 0.4716, 0.4887, 0.8234], ["O", 0.6314, 0.3977, 0.2902], ["O", 0.2506, 0.0753, 0.2265], ["O", 0.7428, 0.9337, 0.0886], ["O", 0.3821, 0.6342, 0.0098], ["O", 0.6172, 0.4257, 0.6426], ["O", 0.4282, 0.225, 0.2951], ["O", 0.8173, 0.2095, 0.3672], ["O", 0.2493, 0.3718, 0.7607], ["O", 0.7378, 0.1835, 0.1203], ["Lu", 0.3857, 0.1225, 0.8844], ["Lu", 0.1579, 0.2244, 0.6457], ["O", 0.7246, 0.7498, 0.6564], ["Lu", 0.9003, 0.0846, 0.5216], ["O", 0.8532, 0.2776, 0.6011], ["O", 0.7441, 0.9381, 0.8442], ["Si", 0.8882, 0.2846, 0.7429], ["Si", 0.4175, 0.2087, 0.4406], ["O", 0.2779, 0.2584, 0.9834], ["O", 0.1666, 0.6554, 0.1586], ["O", 0.9308, 0.0779, 0.1654], ["O", 0.4599, 0.6411, 0.3048], ["O", 0.4328, 0.4077, 0.1099], ["O", 0.2532, 0.88, 0.57], ["O", 0.4691, 0.9534, 0.8315], ["O", 0.0952, 0.2778, 0.1542], ["O", 0.3438, 0.8643, 0.3265], ["O", 0.5184, 0.2907, 0.4931], ["Lu", 0.8397, 0.4809, 0.9674], ["Lu", 0.203, 0.4846, 0.4549], ["O", 0.223, 0.6423, 0.8325], ["O", 0.0084, 0.2111, 0.7655], ["O", 0.2204, 0.8907, 0.954], ["O", 0.8314, 0.9594, 0.4], ["Lu", 0.4267, 0.0037, 0.2162], ["O", 0.7802, 0.2184, 0.8158], ["Lu", 0.0876, 0.9918, 0.1603], ["Lu", 0.8381, 0.0968, 0.973], ["Lu", 0.451, 0.4583, 0.322], ["Lu", 0.6317, 0.3404, 0.8156], ["O", 0.4798, 0.2376, 0.776], ["O", 0.0904, 0.4105, 0.5925], ["O", 0.2116, 0.0787, 0.7958], ["O", 0.0894, 0.9083, 0.3382], ["Lu", 0.0955, 0.4745, 0.1806], ["O", 0.5871, 0.0227, 0.3206], ["O", 0.1915, 0.6744, 0.4622], ["Lu", 0.3187, 0.4594, 0.9369], ["Lu", 0.7038, 0.3352, 0.4794], ["O", 0.4534, 0.8578, 0.0974]]}, "run_times": ["r²SCAN and HSE06 on the channel's crystal in our DFT code (4 atoms): 11 s on 16 vCPUs (Intel Xeon).", "melt, quench and vibrations of the glass with PET-MAD, 6 runs (102 atoms): 2,100 to 2,197 s each on 4 vCPUs (AMD EPYC).", "r²SCAN relaxation of the glass in our DFT code, 6 runs (102 atoms): 210 to 1,377 s each on 16 vCPUs (AMD EPYC, Intel Xeon).", "levels of the glass in our DFT code, once with HSE06 and twice with dielectric-dependent PBE0, 6 runs (102 atoms): 785 to 1,165 s each on 16 vCPUs (AMD EPYC, Intel Xeon).", "melt and quench of the insulator on the channel with PET-MAD, 10 runs (279 atoms): 809 to 3,056 s each on 16 vCPUs (AMD EPYC, Intel Xeon).", "r²SCAN relaxation of the stack in our DFT code, 10 runs (369 atoms): 458 to 1,042 s each on 16 vCPUs (Intel Xeon)."]}